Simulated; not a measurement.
{"formula": "K3Pa3PuTe8", "space_group": "R-3m", "property": "electric field gradients and quadrupole couplings", "method": {"name": "r²SCAN+rVV10", "program": "dft", "known_error": "These runs use the DFT code's usual PAW data, as the ground state did."}, "notes": ["The gradients are for atoms at rest. Vzz is the tensor's principal value of largest size. A coupling is the size of eQVzz/h, for the isotope's tabulated quadrupole moment Q (Stone, IAEA, INDC(NDS)-0833, 2021). A site's number counts its element's sites in the structure's order.", "Spin–orbit coupling is left out, which can move the gradients at and beside Pa, Pu and Te. In our tests it moved some heavy elements' by next to nothing, and Bi's in Bi₂Se₃ by over half.", "The gradients are those of the magnetic state, whose order, uneven filling of the orbitals or slight distortion can give a site a gradient or an asymmetry that the structure's symmetry forbids. Where it makes a site's atoms differ, the largest is given. An NQR line leaves out the hyperfine field of that order, which would split it.", "The remaining notes are on the crystal's structure and ground state.", "Few compounds of Pa have been made, so a missing competing phase is likelier than usual.", "A partly filled 5f shell has several states in r²SCAN, and a calculation can end in one that is up to 0.1 eV per atom above the lowest, with another gap and another ranking of the magnetic orders. In our tests, r²SCAN's volumes for metals with moments on uranium, plutonium or americium ran from 6% too small to 15% too large.", "DFT can miss strong correlation in the 5f bands of protactinium and plutonium, so the real states at the Fermi level may be quite different.", "r²SCAN+rVV10 can give a metal moments that are too large, or that the real one lacks, and can choose the wrong order."], "caution": "Some of these results are doubtful; see the notes after them.", "values": {"sites": {"K": {"Vzz_1e21_V_per_m2": -0.75, "asymmetry": 0.57, "Vzz_axis": "along c", "isotope": "39K", "quadrupole_coupling_size_MHz": 1.1, "highest_NQR_line_MHz": 0.58}, "Pa": {"Vzz_1e21_V_per_m2": null}, "Pu": {"Vzz_1e21_V_per_m2": null}, "Te1": {"Vzz_1e21_V_per_m2": -0.21, "asymmetry": 0.0}, "Te2": {"Vzz_1e21_V_per_m2": -1.16, "asymmetry": 0.09}}}, "structure": {"cell": {"a": 8.922, "c": 24.698}, "sites": [["K", "9d", 0.5, 0, 0.5], ["Pa", "9e", 0.5, 0, 0], ["Pu", "3a", 0, 0, 0], ["Te", "6c", 0, 0, 0.2608], ["Te", "18h", 0.163, 0.837, 0.5943]], "relaxed_in": "r²SCAN+rVV10", "starting_structure": "a calculated one from the Alexandria database"}, "ground_state": {"method": "r²SCAN+rVV10", "program": "dft", "energy_above_hull_meV_per_atom": 30, "magnetic_order": "antiferromagnetic", "kind_of_order_is_decided_in_this_method": false}, "notes_on_the_results": {"notes": ["In 10²¹ V/m², Vzz comes out as −7.64 (asymmetry 0.09) at Pa and +2.75 (asymmetry 0.00) at Pu. That isn't given as a value, since the f shell may be partly filled, and this calculation can't be relied on for which of its orbitals are filled.", "At Te1 and Te2, a coarser mesh of k-points may change the gradient by up to a quarter, or by 0.04 × 10²¹ V/m² where it is small.", "The remaining notes are on the crystal's structure and ground state.", "The ground state's moments on protactinium and plutonium are the spins alone, without the orbital moments that spin–orbit coupling brings. The real moments on protactinium and plutonium, and their order, may be quite different, and in many such metals they vanish."]}, "run_times": {"this_property": ["r²SCAN+rVV10 single point with electric field gradients, 3 runs (30 atoms, 108 k-points, spin-polarised): 2.9 to 4.8 min each on 16 vCPUs (Intel Xeon), summing to 11 min.", "r²SCAN+rVV10 search for the lowest filling of the orbitals with electric field gradients (30 atoms, 108 k-points, spin-polarised): 13 min on 16 vCPUs (Intel Xeon).", "r²SCAN+rVV10 single point with electric field gradients on a coarser k-mesh as a check, 3 runs (30 atoms, 50 k-points, spin-polarised): 78 s to 1.9 min each on 16 vCPUs (Intel Xeon), summing to 5.0 min.", "r²SCAN+rVV10 search for the lowest filling of the orbitals with electric field gradients on a coarser k-mesh as a check (30 atoms, 50 k-points, spin-polarised): 33 min on 16 vCPUs (Intel Xeon).", "Together these used 16 vCPU-hours."]}}